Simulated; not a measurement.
{"title": "Diffusion of Si through hexagonal NbN, by N vacancies", "series": ["Guests in hexagonal NbN, on the N site", "Si in conducting nitrides, on a non-metal's site"], "method": "Plane-wave PAW DFT in our DFT code, in a neutral periodic cell of the ideal crystal, of fixed size, at 0 K, with no zero-point energy or spin–orbit coupling. The learned potential PET-OMat-S 1.0 proposed starting structures, and gives none of the values. r²SCAN relaxed them with quicker settings: a 2×2×2 k-mesh, a smearing of 0.2 eV, coarser grids, larger cores for a host's late metals, and plane waves that fade out around 390 eV. r²SCAN's energies are single points at those structures, on a 6×6×6 mesh (interpolated from a coarser one) with that cutoff at 510 eV and a search for lower electronic and magnetic states, and are extrapolated from a smearing of 0.1 eV to none. PBEsol, RPBE and optB86b-vdW gave single points on the coarse mesh, with spin only where r²SCAN has moments and with those structures stretched to each one's own lattice, and take r²SCAN's correction for the mesh. ", "search": "The potential found 9 forms and tried 57 paths between them. r²SCAN then made 9 relaxations, screened the saddles that could matter by single points, and made 7 climbing-image elastic bands, from bent starts. No saddle's vibrations were calculated. The search allows one vacancy, within 5.2 Å of the guest, and at most one host atom on a wrong site, so it leaves out clusters of vacancies. This is diffusion through the perfect lattice, while in a real film grain boundaries are often much faster.", "definitions": "The migration barrier is the highest saddle of the lowest path found on which the guest can travel without end, over the defect's lowest form. The pair has to travel as a whole, so the vacancy must also get round the guest, or leave it and come back. A binding energy is positive where the two attract. The activation energies are the highest saddle over the lone guest on its site, with and without the cost of making the vacancy, and hold at low temperature while few guests are paired. But where a vacancy costs less than the binding energy, most guests on these sites are paired in equilibrium, so the one with equilibrium vacancies counts from the pair, and equals the migration barrier. Clusters aren't allowed for. A guest that prefers another sort of site has to pay that difference too. A removed host atom goes to a reservoir at either of two limits. Each is where the host meets that pure element (body-centred cubic Nb; N₂ gas) or, if that comes first, where the other element's vacancies cost nothing. Each method has its own limits, which are named as in r²SCAN. These are outer bounds, which ignore antisites, the host's other compounds and any that the guest would form. A relaxation volume is by how much the defect would swell the crystal at a fixed shape (which the bulk modulus also assumes), and directions are on the conventional cell's three axes.", "known_errors": "Against measurements, the main method's activation energies with equilibrium vacancies, taken at a pure element's chemical potential or midway between the two and not at these records' narrower limits, were 51% off on average (2.25 eV, and at worst 101% too high, for Mo in MoSi₂) for 10 cases in TiC, ZrC, NbC, NiAl, MoSi₂, TiSi₂, CoSi₂ and TiN, and 9 were too high. That misses our mark for the values. The other functionals erred alike. The cell's size and the search's limits explain a part. The rest, which wasn't tested, is probably that real samples are off stoichiometry, and diffuse by clusters of defects or along boundaries. So diffusion in a real film may be many decades faster. The barrier wasn't checked apart from the other terms. In tests, a final mesh 1.6 times as dense moved 9 barriers by 0.01 eV on average (0.4% of their size, and 0.03 eV at most), and 21 vacancies' formation energies by 0.03 eV on average (1.4% of their size, and 0.13 eV at most). Cells of twice the size moved 14 barriers by 0.09 eV on average (3.0% of their size, and 0.39 eV at most), and 12 vacancies' formation energies by 0.07 eV on average (2.3% of their size, and 0.29 eV at most). VASP in our DFT code's place moved 7 barriers by 0.01 eV on average (0.3% of their size, and 0.02 eV at most), and 4 vacancies' formation energies by 0.01 eV on average (0.3% of their size, and 0.02 eV at most). The search can miss a lower path or form. Of 53 routes that a test searched again, twice as hard and with other potentials, 4 ended with a saddle or a resting form over 0.1 eV lower, and 2 with one that much higher, by up to 23% of the barrier. Binding energies are less sure in proportion. The denser mesh moved 7 of them by 0.03 eV on average (9% of their size, and 0.06 eV at most), and the larger cells moved 10 by 0.04 eV (10%, and 0.14 eV at most).", "host": {"name": "hexagonal NbN", "structure": "WC type", "space_group": "P-6m2 (187)", "r²SCAN lattice constants, Å": [2.953, 2.953, 2.876], "r²SCAN bulk modulus, GPa": 332, "supercell": "128 sites, at least 11.5 Å from their images", "formation energy, eV per atom": {"r²SCAN": -1.33, "PBEsol": -1.33, "RPBE": -0.95, "optB86b-vdW": -1.34}, "r²SCAN mean Bader charges, e": {"Nb": 1.59, "N": -1.59}, "r²SCAN chemical potentials, in eV from the pure elements'": {"Nb-rich": {"Nb": 0.0, "N": -2.66}, "N-rich": {"Nb": -2.66, "N": 0.0}}}, "values": {"migration barrier, eV": {"r²SCAN": 3.76, "PBEsol": 3.32, "RPBE": 3.26, "optB86b-vdW": 3.37}, "vacancy's formation energy, eV": {"against pure N": {"r²SCAN": 4.62, "PBEsol": 4.64, "RPBE": 3.73, "optB86b-vdW": 4.63}, "Nb-rich": {"r²SCAN": 1.96, "PBEsol": 1.97, "RPBE": 1.82, "optB86b-vdW": 1.96}, "N-rich": {"r²SCAN": 4.62, "PBEsol": 4.64, "RPBE": 3.73, "optB86b-vdW": 4.63}}, "activation energy with equilibrium vacancies, eV": {"Nb-rich": {"r²SCAN": 5.34, "PBEsol": 4.97, "RPBE": 4.76, "optB86b-vdW": 5.0}, "N-rich": {"r²SCAN": 8.0, "PBEsol": 7.63, "RPBE": 6.67, "optB86b-vdW": 7.67}}, "binding energy of the lowest pair, eV": {"r²SCAN": 0.38, "PBEsol": 0.33, "RPBE": 0.33, "optB86b-vdW": 0.33}, "activation energy at a fixed concentration of vacancies, eV": {"r²SCAN": 3.38, "PBEsol": 2.99, "RPBE": 2.94, "optB86b-vdW": 3.04}, "r²SCAN binding energy of a pair 5.11 Å apart, partly with the quicker settings, eV": 0.14, "the path's highest hop that moves the guest": {"in which": "the guest moves 2.83 Å", "its top over the lowest pair, eV": {"r²SCAN": 2.29, "PBEsol": 2.2, "RPBE": 2.15, "optB86b-vdW": 2.21}}, "directions": "That barrier is for travel within the (0 0 1) plane or any equivalent. A vacancy that goes further than 5.2 Å from the guest wasn't tried, and might open more directions at that barrier.", "migration barrier in all three dimensions (an upper bound), eV": {"r²SCAN": 5.88, "PBEsol": 5.8, "RPBE": 5.29, "optB86b-vdW": 5.73}, "agreement": "r²SCAN, PBEsol, RPBE and optB86b-vdW put the migration barrier from 3.26 to 3.76 eV, a spread of 13% of r²SCAN's value."}, "rates": {"about": "Each is log₁₀ of a rate in s⁻¹, as ν exp(−E/kT) with that functional's energy. ν is 21 THz, the frequency in a sine-shaped well of the limiting hop's r²SCAN height, length and mass. That leaves out the entropy and the number of equivalent hops, which can add two or more decades, and an error of 0.1 eV is 0.75 decades at 400 °C.", "one pair's passages over the highest saddle": {"100 °C": {"r²SCAN": -37.4, "PBEsol": -31.5, "RPBE": -30.8, "optB86b-vdW": -32.2}, "400 °C": {"r²SCAN": -14.8, "PBEsol": -11.5, "RPBE": -11.1, "optB86b-vdW": -11.9}, "800 °C": {"r²SCAN": -4.3, "PBEsol": -2.3, "RPBE": -2.0, "optB86b-vdW": -2.5}}}, "the lowest form, in r²SCAN": {"form": "The guest is on a site of N, 0.06 Å from its centre. Empty site: N (2.9 Å from the guest).", "guest's nearest atoms' distances, Å": {"Nb": [2.34, 2.34, 2.36, 2.36, 2.38, 2.38], "N": [2.93, 2.93, 2.95, 2.97, 3.01, 3.02]}, "guest's Bader charge, e": -0.68, "guest's Bader volume, Å³": 13.5, "guest's moment, μB": 0.0, "relaxation volume, Å³": 11.8, "atoms around the guest (x y z from it, Å)": "Nb 1.51 0.91 1.54; Nb 1.51 0.91 -1.54; Nb -0.06 -1.82 1.50; Nb -0.06 -1.82 -1.50; Nb -1.62 0.89 1.49; Nb -1.62 0.89 -1.49; N -0.06 0.00 2.93; N -0.06 0.00 -2.93; N 1.46 2.57 0.00; N 1.42 -2.60 0.00; N -1.57 2.57 0.00; N -1.54 -2.60 0.00; N -3.05 0.01 0.00"}, "the highest saddle, in r²SCAN": {"on a hop in which": "an atom of N moves 1.69 Å", "that atom's nearest atoms' distances, Å": {"Si": [2.06], "Nb": [2.08, 2.08, 2.21, 2.22, 2.65, 2.67]}, "guest's nearest atoms' distances, Å": {"N": [2.06], "Nb": [2.33, 2.33, 2.36, 2.37, 2.38, 2.38]}, "guest's Bader charge, e": -0.24, "guest's Bader volume, Å³": 11.7, "guest's moment, μB": 0.02, "relaxation volume, Å³": 12.9, "atoms around the guest (x y z from it, Å)": "N 1.56 -1.34 -0.01; Nb -1.56 0.87 1.51; Nb -1.55 0.86 -1.51; Nb 1.60 0.85 1.52; Nb 1.61 0.85 -1.52; Nb 0.02 -1.84 1.51; Nb 0.02 -1.84 -1.51; N 0.02 -0.05 2.93; N 0.02 -0.05 -2.93; N -1.49 2.54 0.00; N 1.54 2.52 0.00; N -2.97 -0.02 0.00; N -1.44 -2.62 0.00"}, "path": {"about": "Energies here are r²SCAN's with the quicker settings, over form A, which is the lowest with the final ones. These hops can be repeated without end, and each round advances the guest by 2.56 Å along [2 1 0] on average.", "forms": {"A": {"energy, eV": 0.0, "form": "The guest is on a site of N, 0.06 Å from its centre. Empty site: N (2.9 Å from the guest)."}, "B": {"energy, eV": 3.44, "form": "The guest is on a site of N, 0.06 Å from its centre. Empty or shared sites: N (3.0 Å from the guest), N (3.0 Å from the guest). An atom of N lies off the sites, 1.89 Å from the guest."}}, "hops": [{"from": "A", "to": "B", "in which": "an atom of N moves 1.69 Å", "top, eV": 3.69}, {"from": "B", "to": "A", "in which": "an atom of N moves 1.69 Å", "top, eV": 3.69}, {"from": "A", "to": "A", "in which": "an atom of N moves 2.93 Å", "top, eV": 3.66}, {"from": "A", "to": "A", "in which": "the guest moves 2.83 Å", "top, eV": 2.26}]}, "run_times": ["r²SCAN relaxation of the perfect supercell, in our DFT code (128 atoms): 78 s on 16 vCPUs (AMD EPYC).", "r²SCAN single points at the full cutoff, on the fine mesh with a search for lower electronic states, and on the coarse mesh, in our DFT code, 11 runs (127 to 128 atoms): 504 to 6,362 s each on 16 vCPUs (AMD EPYC, Intel Xeon).", "single points in PBEsol, RPBE, optB86b-vdW, in our DFT code, 4 runs (127 to 128 atoms): 111 to 7,107 s each on 8 vCPUs (AMD EPYC).", "relaxations of a reference crystal or molecule in each functional, in our DFT code, 8 runs (1 to 8 atoms): 6 to 19 s each on 8 vCPUs (AMD EPYC).", "a search for forms and paths with the learned potential PET-OMat-S 1.0, which only proposes structures (127 atoms): 452 s on 8 vCPUs (AMD EPYC).", "a stretch of the search for the lowest path, which is many r²SCAN relaxations and elastic bands, in our DFT code (127 atoms): 2,514 s on 16 vCPUs (AMD EPYC).", "single points in HSE06, in our DFT code (127 atoms): 126 s on one H100.", "a search for single sites' forms with the learned potential PET-OMat-S 1.0, which only proposes structures, 2 runs (127 to 128 atoms): 48 to 200 s each on 4 vCPUs (Intel Xeon).", "r²SCAN relaxations of one site, in our DFT code, 2 runs (127 to 128 atoms): 66 to 88 s each on 8 vCPUs (AMD EPYC)."]}